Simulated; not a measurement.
{"fragment": "CH3OH", "formula": "CH4O", "covered_by": "Cl*, 6 in the cell, or 5.6 a nm²", "face": "Rh(211)", "about": "Part of a network of reactions for the thermal atomic layer deposition of Rh on itself. The slab was cut from the crystal at rev-vdW-DF2's lattice (a = 3.811 Å), and is 8.4 Å thick, with its lowest 50% of atoms held. It has (111) terraces three atoms wide, between (100) steps. In rev-vdW-DF2's tests of this slab with Cl, CO and an adatom, a finer k-mesh than the energies' moved an energy of adsorption by up to 0.02 eV (1.3%), a wider cell (where the site was the same) by 0.006 eV (0.4%), and more held layers by 0.03 eV (1.7%), where the percentages are of those energies' mean size. The clean slab has no moment in rev-vdW-DF2, but r²SCAN+rVV10 has a magnetic state that is 2 meV an atom lower, which isn't used.", "method": "Plane-wave PAW DFT in our DFT code. rev-vdW-DF2 made the structures and vibrations, from starts that learned potentials proposed, and r²SCAN+rVV10, optB88-vdW and RPBE are single points on those structures. optB88-vdW is close kin to rev-vdW-DF2, so their agreement shows little. RPBE has no dispersion, so it binds large fragments too weakly, to the slab and to each other. A star marks what is adsorbed. Energies are electronic, with no zero-point energy unless they say so. PET-MAD ran with D3 dispersion. The slab is Rh72, with its lowest 36 atoms held, in a cell of 1.07 nm² by 25 Å, with a dipole correction. Its k-mesh is 2×2 shifted for structures and 3×3 for energies, which are extrapolated from a Gaussian smearing of 0.2 eV. Each energy had a search for lower electronic states. rev-vdW-DF2's also tested for a magnet, and the other methods have spin only where it found one. In a bond or a structure the slab's atoms are marked (s) and the layer's (l), and z is from the slab's highest atom under the layer alone. Atoms count as bonded within 1.22 times the sum of their covalent radii plus 0.1 Å, and hollows of different stacking aren't told apart. Wavenumbers are with the slab held still, so by the reduced mass the stretch of a bond to one of its atoms is too low, by up to about half where that atom is much the lighter. The layer is held still too, so the stretch of a heavy atom's bond to one of its light atoms can be several times too low. The layer's copies are spectators, and whatever the equation names is added to them. Every structure has that same count, which stay whole on the slab but are arranged anew, and its energy is taken against the layer alone, as its own search arranged it, which needn't be the lowest way. What is added can squeeze the spectators into the rest of a small cell, which can cost more than on a wide face at this coverage. Only a metal atom that is added, bare or in a complex, may bond to spectators, and not if one of its ligands is their like. Any other bond to one counts as another species, and so as another step. Whether such a layer would form, or last at a process's temperature, isn't tested here.", "the_layer_alone_in_rev-vdW-DF2": {"copies_by_their_bonds": {"Cl to 3 Rh": 3, "Cl to 2 Rh": 3}}, "known_errors": ["Against 9 binding energies of H, O and small molecules on Ru, Rh and Ir, derived from measurements, the mean absolute error was 0.33 eV (29% of the mean size) in rev-vdW-DF2, 0.49 (43%) in r²SCAN+rVV10, 0.33 (29%) in optB88-vdW and 0.29 (25%) in RPBE. In rev-vdW-DF2, all of them were too strong. RPBE's error is mostly that of NH₃ and two alkanes, which it binds too weakly or not at all. In rev-vdW-DF2, 7 differences between them of over 0.2 eV (0.61 on average) were 25% off, and 100% had the right sign. So rev-vdW-DF2 missed our pass mark (0.2 eV and 25%, with differences under 50% off and 85% right in sign). Trends between faces are barely tested. No measured case had a halogen, a precursor or a large ligand, or was on Mo or a compound.", "That check is of clean faces. Among spectators only two values were checked, water's binding among O on Ru and CO's barrier to burning among O on Rh (with 0.44 of a layer, against the measured 0.5), and the mean absolute error was 0.18 eV (20% of the mean size) in rev-vdW-DF2, 0.33 (37%) in r²SCAN+rVV10, 0.18 (21%) in optB88-vdW and 0.27 (30%) in RPBE. These are too few for a pass.", "A lower arrangement may exist. A fragment that is no step's reactant has seldom had such a start.", "Of 161 random states and tops on covered faces, a search twice as long from another seed found one lower by over 0.1 eV for 29 (18%), by 1.12 eV at most, and only a higher one for 25. It found one for 1 of the 2 that had none.", "In 14 random cases with no spin in the narrower cells, VASP's r²SCAN+rVV10 gave the saddles' heights over their two ends within 0.008 eV of this program's on average (1.0% of their mean size), and 0.04 eV at worst."], "search": "The learned potential PET-MAD relaxed 68 starts, and then 32 changes to the lowest. Another learned potential relaxed the lowest again. DFT relaxed 4 of the proposed structures.", "reaction": "CH3OH(g) → CH3OH*", "its_energy_eV": {"covered": {"rev-vdW-DF2": -0.74, "r²SCAN+rVV10": -0.94, "optB88-vdW": -0.84, "RPBE": 0.04, "range": "0.98 eV, 153% of their mean size (0.20 eV without RPBE)", "signs": "differ, but only by RPBE's"}, "clean": {"rev-vdW-DF2": -0.82, "r²SCAN+rVV10": -0.98, "optB88-vdW": -0.85, "RPBE": -0.2}}, "rise_from_the_clean_face_eV": {"rev-vdW-DF2": 0.08, "r²SCAN+rVV10": 0.04, "optB88-vdW": 0.02, "RPBE": 0.24, "range": "0.22 eV, of values near zero (0.06 eV without RPBE)", "signs": "too near zero to tell"}, "in_rev-vdW-DF2": {"bonded": "O to 1 Rh", "bonded_on_the_clean_face": "O to 1 Rh", "bonds_to_the_slab_Å": {"O5–Rh(s)": [2.22]}, "own_bonds_Å": {"C1–H2": 1.1, "C1–H3": 1.1, "C1–H4": 1.09, "C1–O5": 1.45, "O5–H6": 0.98}, "bader_charge_e": 0.08, "bader_charges_e": {"C1": 0.45, "H2": 0.04, "H3": 0.03, "H4": 0.04, "O5": -1.06, "H6": 0.57}, "work_function_eV": {"the_layer_alone": 5.68, "with_it": 5.28}, "wavenumbers_cm-1": "90 96 117 152 167 254 441 966 1062 1127 1318 1414 1428 1442 2949 3027 3063 3502", "to_the_nearest_spectators_Å": ["H6–Cl(l) 2.60", "H6–Cl(l) 2.92", "H2–Cl(l) 2.94"], "structure_Å": "C1 0.00 0.00 2.56; H2 1.03 0.12 2.92; H3 -0.60 -0.60 3.26; H4 -0.46 0.98 2.43; O5 -0.03 -0.65 1.26; H6 0.34 -1.55 1.34; Rh(s) 0.53 0.16 -0.73; Cl(l) 0.39 -4.12 1.73; Cl(l) 3.25 -1.44 1.53; Cl(l) 2.37 2.47 1.78"}, "run_times": ["a search for a fragment's layers with the learned potential PET-MAD (90 atoms): 3,252 s on 16 vCPUs (AMD EPYC).", "anneals by molecular dynamics, and relaxations with a learned potential, and not DFT (78 atoms): 102 s on one shared H100.", "relaxations with a learned potential, and not DFT, 2 runs (78 to 84 atoms): 1 s each on one shared H100.", "rev-vdW-DF2 relaxation of a slab in our DFT code, 8 runs (78 to 84 atoms): 85 to 416 s each on 16 vCPUs (AMD EPYC, Intel Xeon).", "rev-vdW-DF2 single point on a slab in our DFT code, with a search for lower electronic states, 3 runs (78 to 84 atoms): 26 to 1,057 s each on 16 vCPUs (AMD EPYC, Intel Xeon).", "a search for a fragment's poses with the learned potential PET-MAD (78 atoms): 266 s on 16 vCPUs (Intel Xeon).", "a search for a fragment's poses among spectators with the learned potential PET-MAD (84 atoms): 523 s on 16 vCPUs (Intel Xeon).", "r²SCAN+rVV10 single point on a slab in our DFT code, with a search for lower electronic states, 2 runs (78 to 84 atoms): 249 to 718 s each on 16 vCPUs (AMD EPYC, Intel Xeon).", "optB88-vdW single point on a slab in our DFT code, with a search for lower electronic states, 2 runs (78 to 84 atoms): 74 to 79 s each on 16 vCPUs (AMD EPYC, Intel Xeon).", "RPBE single point on a slab in our DFT code, with a search for lower electronic states, 2 runs (78 to 84 atoms): 50 to 60 s each on 16 vCPUs (AMD EPYC).", "rev-vdW-DF2 force constants of an adsorbate by finite differences in our DFT code (84 atoms): 786 s on 16 vCPUs (AMD EPYC)."]}